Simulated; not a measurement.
{"formula": "NaInGe2O6", "space_group": "C2/c", "property": "elastic stiffness", "method": {"name": "r²SCAN, from the stresses under strains of about 1% with the atoms relaxed, at 0 K", "program": "dft", "known_error": "In our tests of r²SCAN on semiconductors and insulators without moments, the bulk modulus was typically 6% from the measured one (167 crystals), and the shear modulus 4%, mostly too high (57)."}, "notes": ["The constants are the independent ones, in Voigt's notation, with x along a and y in the plane of a and b.", "The first three moduli are a polycrystal's, as Hill's means of Reuss's and Voigt's bounds, and they give the sound speeds and the Debye temperature. The hydrostatic bulk modulus is a single crystal's, in the limit of zero pressure. The minimum conductivity is Cahill's estimate of what vibrations alone would carry in the same solid fully disordered, at high temperature, and isn't the crystal's.", "An elastically stable crystal can still have unstable vibrations.", "The remaining notes are on the crystal's structure and ground state.", "The gap in r²SCAN is typically 20 to 30% too narrow, by our tests."], "structure": {"cell": {"a": 10.258, "b": 9.156, "c": 5.605, "beta": 107.2}, "sites": [["Na", "4e", 0, 0.1956, 0.25], ["In", "4e", 0, 0.6006, 0.25], ["Ge", "8f", 0.2089, 0.091, 0.7539], ["O", "8f", 0.1124, 0.4169, 0.1435], ["O", "8f", 0.1403, 0.0206, 0.9856], ["O", "8f", 0.1426, 0.2613, 0.6645]], "relaxed_in": "r²SCAN", "starting_structure": "a measured one from the Crystallography Open Database"}, "values": {"bulk_modulus_GPa": 85.6, "shear_modulus_GPa": 42.9, "young_modulus_GPa": 110, "poisson_ratio": 0.29, "elastically_stable": true, "elastic_constants_GPa": {"C11": 155, "C12": 65.2, "C13": 50.9, "C22": 120, "C23": 53.3, "C33": 199, "C44": 42.6, "C55": 29.1, "C66": 54.7, "C15": 15.9, "C25": 11.4, "C35": 17.5, "C46": 6.2}, "density_g_per_cm3": 5.01, "hydrostatic_bulk_modulus_GPa": 80.9, "bulk_modulus_bounds_GPa": [80.9, 90.3], "shear_modulus_bounds_GPa": [40.2, 45.6], "universal_anisotropy_index": 0.79, "bulk_over_shear_modulus": 2.0, "young_moduli_along_x_y_z_GPa": [115, 86.4, 167], "linear_compressibilities_along_x_y_z_per_TPa": [3.72, 5.52, 3.13], "longitudinal_sound_speed_km_per_s": 5.34, "transverse_sound_speed_km_per_s": 2.93, "mean_sound_speed_km_per_s": 3.26, "debye_temperature_K": 418, "minimum_lattice_thermal_conductivity_W_per_m_K": 1.2}, "ground_state": {"method": "r²SCAN", "program": "dft", "energy_above_hull_meV_per_atom": 0, "magnetic_order": "none"}, "run_times": {"this_property": ["r²SCAN relaxation in a fixed cell for the elastic constants, 9 runs (20 atoms, 75 k-points): from 10 s (3 steps) to 27 s (6 steps) on 16 vCPUs (AMD EPYC), summing to 2.9 min."]}}